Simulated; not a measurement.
{"subject": "Diffusion of one Co adatom at a B step (with a triangular microfacet) of Zn(0001)", "series": ["Adatoms at a B step (with a triangular microfacet) of Zn(0001), in which the adatom changes", "Co adatoms at a B step (with a triangular microfacet) of metals' close-packed faces, in which the substrate's metal changes"], "substrate": "The cell has Zn₁₀₈ and one adatom, in 7.78 × 18.63 Å at 90°, and is 25.9 Å high. It was cut from the hcp crystal (a = 2.594 Å in r²SCAN+rVV10, and r²SCAN+rVV10's c/a of 1.881), with close-packed rows along x, and its lowest 54 atoms are held. The slab is the vicinal (1 0 -1 8) face, whose straight steps have no kinks and lie only four or five rows apart. The clean slab was relaxed in each semilocal method, also from one random shake, which found nothing lower by over 0.02 eV. No other reconstruction was tried, whatever the real face does.", "method": {"r²SCAN+rVV10": "Plane-wave PAW in the DFT code, with a cutoff of 510 eV (the middle of a smooth one), 4 × 2 k-points shifted off Γ, Gaussian smearing of 0.15 eV extrapolated to zero, and a dipole correction. Spin is collinear, with a free moment. Each site and saddle is converged to 0.03 eV/Å on DFT's own forces, and each saddle's DFT curvature along its path is negative or nearly zero, unless a doubt says otherwise. Forces had an SCF tolerance of 1e-6 eV an atom, which is looser than the default. Each energy had the default, and the program's search for lower electronic states.", "PBEsol": "Converged in the same way at its own lattice constant (+0.1%), with a cutoff of 420 eV. Its points began at r²SCAN+rVV10's, and it had no search of its own for other sites or paths.", "RPBE": "Converged in the same way at its own lattice constant (+3.2%), with a cutoff of 420 eV. r²SCAN+rVV10's points didn't give its barriers, so it had a search of its own, from those paths.", "search": "The learned potential PET-OMat-S v1.0.0 and then PET-OMAD-S v1.0.0, corrected to this case's 25 r²SCAN+rVV10 points, proposed the structures. From 18 unlike places it found 1 site and traced 4 paths between sites. Exchange with the surface's atoms isn't covered. Every energy here is DFT's, but which sites a saddle joins, and the stability of each point in other directions, rest on that corrected potential.", "left_out": "The energies have no zero-point or thermal part, and no spin–orbit coupling. The cell is neutral, and the surface has no defects but those named."}, "known_errors": ["Against 5 measured barriers along steps, r²SCAN+rVV10's median error is 35% (0.27 eV), and against 10 measured Ehrlich–Schwoebel barriers it is 0.15 eV (120% of their mean size), with 0.68 eV the worst. PBEsol's are 39% and 136%, and RPBE's 30% and 98%. Always guessing the median measured value would err by 18% and 0.05 eV (44%), so both miss our marks. It was noticed afterwards that one measured descent probably counts from a trap at the step's brink. Counted so, r²SCAN+rVV10's median error falls to 0.10 eV (85%), which still misses. Real steps have kinks, at which descent can be easier. On flat faces, mostly of metals, r²SCAN+rVV10's barriers have a median error of 26% against 87 measurements, which misses our mark of 20%.", "Against 26 measured adsorption energies of metal atoms, nearly all on metals, r²SCAN+rVV10's median error is 26% (0.53 eV; always guessing the measured median gives 15%), and it binds too strongly in 21. That misses our mark of 10%.", "A harder search from other starts, begun on another potential, was made for 7 random cases of this sort (1 slower one had not ended, and may do worse). It changed none of 27 barriers by over 0.03 eV, and 1 more had a value in only one of the searches. Rearranged structures are only met by chance, and it met one over 0.1 eV below the usual search's lowest in none of those cases.", "In 4 random cases at steps, one more layer with a finer k-mesh and more vacuum changed barriers by a mean of 0.02 eV (4% of their mean size) and at most 0.05 eV, and adsorption energies by a mean of 0.01 eV (1% or less of their mean size) and at most 0.01 eV. It changed one case's Ehrlich–Schwoebel barriers by more, from +0.09 to -0.06 eV by a hop, and from -0.07 to -0.16 by exchange. Wider terraces weren't tried. "], "meanings": "An adsorption energy is from the clean slab and the free atom, and is negative where the atom binds. The terrace's hop runs along the step, between the first and second rows behind the edge's own. A barrier for descending counts from the lowest site at the brink, or from the terrace's if the brink has none. An Ehrlich–Schwoebel barrier is the descent's saddle less that of the terrace's hop. In an exchange the adatom takes the place of an atom of the edge, and pushes it out to the step's foot. Exchange on the terrace and along the foot isn't covered, though on some (100) faces it is the terrace's easier move.", "doubts": ["Some of these results are doubtful; see the notes after them."], "energies_eV": {"adsorption energy at the step's foot": {"RPBE": -2.921}, "adsorption energy in the rearranged structure": {"r²SCAN+rVV10": -3.762}}, "not_found": ["RPBE has no barrier for hopping on the terrace, as its search found no stable site or no path for that.", "The barrier for hopping on the terrace isn't given in r²SCAN+rVV10 and PBEsol, as r²SCAN+rVV10's lowest route runs below the site from which it starts, by 0.17 eV on the corrected potential, so the atom may be trapped on the way. That route's top lies 0.19 and 0.40 eV above the site.", "r²SCAN+rVV10 has no barrier for hopping along the step's foot, as its search found no stable site or no path for that.", "The barrier for hopping along the step's foot isn't given in RPBE, as RPBE's lowest route runs below the site from which it starts, by 0.16 eV on the corrected potential, so the atom may be trapped on the way. That route's top lies 0.00 eV above the site.", "Nor is any Ehrlich–Schwoebel barrier given in r²SCAN+rVV10 and PBEsol, as those count from the terrace's saddle.", "r²SCAN+rVV10 has no barrier for descending by a hop, as its search found no stable site or no path for that.", "RPBE has no barrier for descending by a hop, as its search found no stable site or no path for that."], "sites_and_saddles_in_r²SCAN+rVV10": {"terrace site": {"nearest_neighbours_A": "1 Zn at 2.30, 1 Zn at 2.52, 2 Zn at 2.57, 1 Zn at 2.58, 1 Zn at 2.60, 1 Zn at 2.61", "distance_beyond_the_edge's_row_A": -2.57, "height_over_the_edge's_row_A": 1.62, "most_displaced_atom_of_the_slab": "Zn, by 1.34 Å, with its neighbours 1 Zn at 2.50, 1 Zn at 2.53, 1 Zn at 2.56, 1 Zn at 2.58, 1 Co at 2.60, 1 Zn at 2.62, 1 Zn at 2.99 Å", "adatom's_Bader_charge_e": -0.05, "adatom's_Hirshfeld_moment_muB": 1.8, "cell's_moment_muB": 1.87, "change_in_the_work_function_eV": -0.09, "atoms_around_the_adatom_A": "Co 0.00 0.00 0.00; Zn -0.43 0.72 -2.14; Zn 1.24 2.16 -0.38; Zn 2.56 0.03 -0.23; Zn 1.24 -1.55 -1.65; Zn -1.30 -1.69 -1.45; Zn -2.60 0.04 -0.19; Zn -1.34 2.23 -0.23"}, "saddle on the terrace, whose barrier isn't given": {"energy_over_the_terrace_site_eV": 0.189, "nearest_neighbours_A": "1 Zn at 2.27, 2 Zn at 2.49", "distance_beyond_the_edge's_row_A": -1.71, "height_over_the_edge's_row_A": 1.65, "most_displaced_atom_of_the_slab": "Zn, by 0.67 Å", "adatom's_Bader_charge_e": 0.05, "adatom's_Hirshfeld_moment_muB": 1.98, "cell's_moment_muB": 1.99, "change_in_the_work_function_eV": -0.23, "adatom's_rough_share_of_the_motion_along_the_path": 0.39, "atoms_around_the_adatom_A": "Co 0.00 0.00 0.00; Zn -0.01 -0.16 -2.26; Zn 1.30 1.94 -0.86; Zn -1.31 1.93 -0.86; Zn 2.53 -0.32 -1.11; Zn -2.54 -0.33 -1.11; Zn 1.30 -2.35 -2.02; Zn -1.30 -2.35 -2.02"}, "rearranged structure": {"energy_over_the_terrace_site_eV": -1.1, "nearest_neighbours_A": "1 Zn at 2.44, 2 Zn at 2.50, 1 Zn at 2.53, 2 Zn at 2.57, 1 Zn at 2.63, 1 Zn at 2.71", "distance_beyond_the_edge's_row_A": -0.05, "height_over_the_edge's_row_A": -0.26, "most_displaced_atom_of_the_slab": "Zn, by 2.41 Å, with its neighbours 1 Co at 2.44, 1 Zn at 2.47, 1 Zn at 2.56, 1 Zn at 2.57, 1 Zn at 2.63 Å", "adatom's_Bader_charge_e": -0.03, "adatom's_Hirshfeld_moment_muB": 1.79, "cell's_moment_muB": 1.73, "change_in_the_work_function_eV": -0.01, "atoms_around_the_adatom_A": "Co 0.00 0.00 0.00; Zn -1.30 2.00 0.51; Zn 1.32 1.37 -1.62; Zn 0.00 -0.88 -2.34; Zn 1.26 -2.18 -0.18; Zn -1.30 -2.21 -0.18; Zn 2.56 -0.02 0.22; Zn -2.61 -0.09 0.35; Zn -1.28 1.34 -1.98; Zn -2.62 -0.85 -2.33; Zn 2.59 -0.85 -2.39; Zn 0.02 3.52 -1.07"}}, "clean_surface": {"work_function_eV": {"r²SCAN+rVV10": 4.28, "PBEsol": 4.26, "RPBE": 3.95}}, "free_atom": {"moment_muB": {"r²SCAN+rVV10": 3.0, "PBEsol": 3.0, "RPBE": 3.0}}, "notes_on_the_results": {"doubts": ["The search met a structure in which the atom has gone beneath the surface, or displaced or reacted with its atoms, and which is 0.75 eV lower in RPBE. So any barriers are those of a metastable adatom, and the barrier to that structure, which wasn't calculated, may be lower.", "At the terrace site an atom far from the adatom has moved by 0.9 Å, so its energy probably depends on the cell's size."]}, "run_times": ["r²SCAN+rVV10 relaxation of a bulk metal in the DFT code (2 atoms): 10 s on 8 vCPUs (AMD EPYC).", "r²SCAN+rVV10 relaxation of a clean slab (108 atoms): 412 s on 16 vCPUs (AMD EPYC).", "search for sites and paths on the learned potential PET-OMat-S v1.0.0 (109 atoms): 228 s on 8 vCPUs (Intel Xeon).", "r²SCAN+rVV10 single points that steer the search in the DFT code, 9 runs (109 atoms): 20 to 49 s each on one H100.", "search for sites and paths on the learned potential PET-OMAD-S v1.0.0, corrected to the DFT points so far, 3 runs (109 atoms): 356 to 1,799 s each on 8 vCPUs (AMD EPYC, Intel Xeon).", "r²SCAN+rVV10 points that settle a minimum, and its search for lower states, in the DFT code, 2 runs (109 atoms): 53 to 78 s each on one H100.", "r²SCAN+rVV10 points that settle a saddle, and its search for lower states, in the DFT code (109 atoms): 94 s on one H100.", "r²SCAN+rVV10 single point of a clean slab, with the search for lower states, in the DFT code (108 atoms): 24 s on one H100.", "r²SCAN+rVV10 states of a free atom in the DFT code (1 atoms): 152 s on 8 vCPUs (AMD EPYC).", "PBEsol relaxation of a bulk metal in the DFT code (2 atoms): 8 s on 8 vCPUs (AMD EPYC).", "PBEsol relaxation of a clean slab, 2 runs (108 atoms): 30 to 215 s each on 16 vCPUs (AMD EPYC).", "PBEsol single point of a clean slab, with the search for lower states, in the DFT code (108 atoms): 244 s on 16 vCPUs (AMD EPYC).", "PBEsol states of a free atom in the DFT code (1 atoms): 26 s on 8 vCPUs (AMD EPYC).", "PBEsol points that settle a minimum, and its search for lower states, in the DFT code (109 atoms): 41 s on one H100.", "PBEsol points that settle a saddle, and its search for lower states, in the DFT code (109 atoms): 50 s on one H100.", "RPBE relaxation of a bulk metal in the DFT code (2 atoms): 8 s on 8 vCPUs (AMD EPYC).", "RPBE relaxation of a clean slab, 2 runs (108 atoms): 67 to 287 s each on 16 vCPUs (AMD EPYC).", "RPBE single point of a clean slab, with the search for lower states, in the DFT code (108 atoms): 259 s on 16 vCPUs (AMD EPYC).", "RPBE states of a free atom in the DFT code (1 atoms): 30 s on 8 vCPUs (AMD EPYC).", "RPBE points that settle a minimum, and its search for lower states, in the DFT code, 4 runs (109 atoms): 40 to 80 s each on one H100.", "RPBE points that settle a saddle, and its search for lower states, in the DFT code, 4 runs (109 atoms): 44 to 98 s each on one H100.", "search for sites and paths on the learned potential PET-OMat-S v1.0.0, corrected to the DFT points so far, 4 runs (109 atoms): 194 to 456 s each on 8 vCPUs (Intel Xeon).", "RPBE single points that steer the search in the DFT code, 2 runs (109 atoms): 12 to 15 s each on one H100."]}